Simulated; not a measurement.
{"formula": "Na3Np3GeS8", "space_group": "R-3m", "property": "band gap", "method": {"name": "HSE06, without phonons or spin–orbit coupling", "program": "dft", "known_error": "We have no test on such magnets, and in our tests on four magnetic dioxides of actinides HSE06 missed the measured gap by 0.3 eV on average."}, "notes": ["The least direct gap is taken within one spin.", "HSE06 with spin–orbit coupling isn't set up here for magnets.", "Spin–orbit coupling, which is left out, splits a partly filled f shell, and may change this gap markedly.", "Coordinates of k are in the reciprocal axes of the conventional cell.", "The remaining notes are on the crystal's structure and ground state.", "A partly filled 5f shell has several states in r²SCAN, and a calculation can end in one that is up to 0.1 eV per atom above the lowest, with another gap and another ranking of the magnetic orders.", "The ground state's moments on neptunium are the spins alone, without the orbital moments that spin–orbit coupling brings. The real moments on neptunium, and their order, may be quite different, or they may vanish.", "r²SCAN puts the filled 5f levels of neptunium too high and the empty ones too low, so the real gap may be much wider than r²SCAN's.", "The ground state's two gaps alone don't show whether spin–orbit coupling has inverted the bands.", "r²SCAN can choose the wrong magnetic order, or give one to a crystal that really has none."], "caution": "Some of these results are doubtful; see the notes after them.", "structure": {"cell": {"a": 8.042, "c": 19.616}, "sites": [["Na", "9d", 0.5, 0, 0.5], ["Np", "9e", 0.5, 0, 0], ["Ge", "3a", 0, 0, 0], ["S", "6c", 0, 0, 0.2553], ["S", "18h", 0.1682, 0.8318, 0.5947]], "relaxed_in": "r²SCAN", "starting_structure": "a calculated one from the Alexandria database"}, "values": {"band_gap_eV": 0.77, "gap_type": "indirect", "valence_top_at": "zone-boundary point k = (0, 0.5, 1)", "conduction_bottom_at": "zone-boundary point k = (0.5, 0, 0.5)", "least_direct_gap_eV": 0.95, "least_direct_gap_at": "zone-boundary point k = (0, 0.5, 1)", "band_gap_with_spin_orbit_eV": null}, "ground_state": {"method": "r²SCAN", "program": "dft", "energy_above_hull_meV_per_atom": 70, "band_gap_eV": 0.26, "band_gap_with_spin_orbit_eV": 0.08, "magnetic_order": "ferromagnetic", "kind_of_order_is_decided_in_this_method": false}, "notes_on_the_results": {"notes": ["Both edges belong to the majority spin.", "HSE06's state is the lower of two that were found with the d or f orbitals filled differently, by 37 meV per atom.", "The remaining notes are on the crystal's structure and ground state.", "The magnetic order is undecided, since an order that lay near or below parallel spins in rougher runs has no final run on this structure.", "A distortion to a lower symmetry strains the crystal by up to 0.4% and shifts atoms by up to 0.05 Å, which is averaged out in the structure that is given."]}, "run_times": {"this_property": ["HSE06 single point with band energies, 3 runs (15 atoms, 3×3×3 k-mesh, spin-polarised): from 24 min (bands at 8 k-points) to 39 min (bands at 7 k-points) on 16 vCPUs (Intel Xeon), summing to 96 min.", "PBEsol+U single point, 2 runs (15 atoms, 2×2×2 k-mesh, spin-polarised): 29 s to 2.5 min each on 4 vCPUs (Intel Xeon).", "PBEsol+U search for the lowest filling of the orbitals (15 atoms, 2×2×2 k-mesh, spin-polarised, light settings): 3.1 min on 4 vCPUs (Intel Xeon).", "Together these used 26 vCPU-hours."]}}